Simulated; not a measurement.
{"step": "Ta(CH3C(CH2)(CH3)N)(N(CH3)2)3* → Ta(N(CH3)2)3* + CH3C(CH2)(CH3)N*", "face": "TaSi₂(10-12)", "about": "Part of a network of reactions for the thermal atomic layer deposition of TaSi2 on itself. The slab was cut from the crystal at rev-vdW-DF2's lattice (a = 4.800, c = 6.586 Å), and is 7.6 Å thick, with its lowest 52% of atoms held and Si outermost. In rev-vdW-DF2 it had the lowest surface energy of 24 endings of 6 low-index faces that aren't polar, each in its smallest cell, at chemical potentials midway between those of the film's equilibria with its two neighbouring solids. In rev-vdW-DF2's tests of this slab with Cl, CO and an adatom, a finer k-mesh than the energies' moved an energy of adsorption by up to 0.009 eV (0.6%), a wider cell (where the site was the same) by 0.01 eV (0.7%), and more held layers by 0.06 eV (3.8%), where the percentages are of those energies' mean size.", "method": "Plane-wave PAW DFT in our DFT code. rev-vdW-DF2 made the structures and vibrations, from starts that learned potentials proposed, and r²SCAN+rVV10, optB88-vdW and RPBE are single points on those structures. optB88-vdW is close kin to rev-vdW-DF2, so their agreement shows little, and RPBE has no dispersion, so it binds large fragments too weakly. A star marks what is adsorbed. Each fragment is alone in its cell on a clean face, where a film that grows is crowded and rough. Energies are electronic, with no zero-point energy unless they say so. The slab is Ta36Si80, with its lowest 60 atoms held, in a cell of 2.04 nm² by 27.5 Å, with a dipole correction. Its k-mesh is 2×2 shifted for structures and 2×2 shifted for energies, which are extrapolated from a Gaussian smearing of 0.2 eV. Each energy had a search for lower electronic states. rev-vdW-DF2's also tested for a magnet, and the other methods have spin only where it found one. Wavenumbers are with the slab held still, so by the reduced mass the stretch of a bond to one of its atoms is too low, by up to about half where that atom is much the lighter. Reactants and products are each at their lowest found, and apart, from runs that aren't among those timed here. Atoms count as bonded within 1.22 times the sum of their covalent radii plus 0.1 Å, and hollows of different stacking aren't told apart.", "search": "The learned potential PET-MAD began 18 scans and 40 guesses with the bonds half made, and refined the lowest, which it also tried at 24 other places. Another learned potential climbed from 32 copies of the lowest tops. A second search began from a low pose of Ta(CH3C(CH2)(CH3)N)(N(CH3)2)3* that DFT had relaxed. DFT tried 1 of the lowest paths, and a lower one may exist. Moves between sites and conformers are taken to be faster than the step. One calculator jumped between all these structures, which is the likely cause of any warning on its trajectory's energy.", "known_errors": ["Against 15 barriers of small molecules on Ru, Rh, Ir and NiAl, derived from measurements (three are those of functionals that match molecular beams, one of them RPBE), the mean absolute error was 0.41 eV (46% of the mean size) in rev-vdW-DF2, 0.50 (55%) in r²SCAN+rVV10, 0.35 (39%) in optB88-vdW and 0.16 (18%) in RPBE. On average rev-vdW-DF2 put the 7 from the gas 0.56 eV (77%) too low, the 5 splittings on the surface 0.29 eV (31%) too low and the 3 recombinations 0.28 eV (22%) too high. In rev-vdW-DF2, 29 differences between them of over 0.2 eV (0.87 on average) were 58% off, and 86% had the right sign. So rev-vdW-DF2 missed our pass mark (0.2 eV and 25%, with differences under 50% off and 85% right in sign). RPBE met it. Trends between faces are barely tested. No measured case had a halogen, a precursor or a large ligand, or was on Mo or a silicide.", "In all 26 whole reactions that were checked against tabulated enthalpies (of metal halides, carbonyls and RuO₄), all four methods put the way from the gaseous precursor to the film too far uphill, by a mean 1.6 to 1.9 eV a molecule (47% to 57% of the mean size). Their spread doesn't show this error, and how it's shared among the steps is unknown.", "A random 162 steps were searched again on PET-MAD alone, about three times as hard and from another seed. In rev-vdW-DF2 its top was over 0.1 eV lower (about 14% of a typical barrier) in 24, and that much higher in 11. Only 10 of the lower ones were converged saddles that lead to the products, and those were at most 0.5 eV lower.", "As a test of the program alone, VASP made r²SCAN+rVV10 single points on the same structures for 1099 steps of smaller fragments without spin. Its barriers differed from our DFT code's by a mean 0.004 eV (0.6% of their mean size), and by at most 0.03."], "outcome": "The top is a saddle that was converged on DFT's forces, with a negative curvature along its mode. DFT relaxations from its two sides gave the structures before and after it. Those could stop at 0.05 eV/Å, so either may be a shelf and no true minimum.", "top_above_the_reactants_eV": {"rev-vdW-DF2": 1.99, "r²SCAN+rVV10": 2.21, "optB88-vdW": 2.08, "RPBE": 2.77, "range": "0.78 eV, 34% of their mean size (0.22 eV without RPBE)"}, "reaction_energy_eV": {"rev-vdW-DF2": -1.46, "r²SCAN+rVV10": -1.53, "optB88-vdW": -1.33, "RPBE": -1.37, "range": "0.20 eV, 14% of their mean size (0.20 eV without RPBE)", "signs": "agree"}, "rates": {"about": "By transition-state theory, at kT/h over the highest in free energy of the top and the two sides, with no tunnelling, diffusion or count of equivalent paths. Where two fragments meet, a constant is per site, and is to be multiplied by both coverages. The adsorbate's atoms vibrate harmonically on a rigid slab, with imaginary modes and those under 50 cm⁻¹ raised to that, which understates the entropy of what is loosely bound.", "°C": [200, 300, 400], "forward": {"rev-vdW-DF2_zero_point_change_to_the_top_eV": -0.03, "rev-vdW-DF2_prefactor_over_the_top_at_300_°C_per_s": "7.5e+11", "log10_rate_constant_per_s": {"rev-vdW-DF2": [-9.0, -5.4, -2.8], "r²SCAN+rVV10": [-11.4, -7.3, -4.4], "optB88-vdW": [-10.0, -6.2, -3.5], "RPBE": [-17.4, -12.3, -8.7], "range": [8.4, 6.9, 5.9], "range_without_RPBE": [2.4, 1.9, 1.6]}}, "backward": {"rev-vdW-DF2_zero_point_change_to_the_top_eV": 0.0, "rev-vdW-DF2_prefactor_over_the_top_at_300_°C_per_s": "3.6e+11", "log10_rate_constant_per_s": {"rev-vdW-DF2": [-25.2, -18.8, -14.3], "r²SCAN+rVV10": [-28.2, -21.3, -16.4], "optB88-vdW": [-24.7, -18.4, -14.0], "RPBE": [-32.5, -24.8, -19.5], "range": [7.8, 6.4, 5.5], "range_without_RPBE": [3.5, 2.9, 2.4]}}}, "in_rev-vdW-DF2": {"apart": {"Ta(CH3C(CH2)(CH3)N)(N(CH3)2)3*": "Ta to 3 Si; C to 1 Si; H to 1 Ta; N to 1 Si (×2)", "Ta(N(CH3)2)3*": "Ta to 5 Si and 2 Ta; N to 1 Si (×2)", "CH3C(CH2)(CH3)N*": "C to 1 Si; N to 2 Si and 1 Ta"}, "along_the_path": {"before": {"eV_against_the_top_on_the_structures_mesh": -0.39, "parting_Ta1–N14_Å": 2.23, "bonded": "Ta to 3 Si and 2 Ta; C to 1 Si; N to 2 Si; N to 1 Si; N to 1 Ta"}, "top": {"eV_against_the_top_on_the_structures_mesh": 0.0, "parting_Ta1–N14_Å": 2.75, "bonded": "Ta to 3 Si and 2 Ta; C to 1 Si; N to 2 Si; N to 1 Si; N to 1 Ta"}, "after": {"eV_against_the_top_on_the_structures_mesh": -0.57, "parting_Ta1–N14_Å": 3.77, "bonded": "Ta to 2 Si and 2 Ta; C to 1 Si; N to 2 Si and 1 Ta; N to 1 Si; N to 1 Ta"}}, "at_the_top": {"bonds_to_the_slab_Å": {"Ta1–Si(s)": [2.56, 3.16, 3.18], "Ta1–Ta(s)": [2.9, 3.24], "C2–Si(s)": [1.91], "N14–Si(s)": [1.92, 1.94], "N19–Si(s)": [1.88], "N37–Ta(s)": [2.5]}, "own_bonds_Å": {"C2–C5": 1.54, "C5–C6": 1.54, "C5–C10": 1.54, "C5–N14": 1.55, "Ta1–N19": 2.48, "C15–N19": 1.48, "N19–C20": 1.49, "Ta1–N28": 1.99, "C24–N28": 1.46, "N28–C29": 1.45, "Ta1–N37": 2.15, "C33–N37": 1.49, "N37–C38": 1.48}, "bader_charge_e": -2.1, "bader_charges_e": {"Ta1": 1.58, "C2": -0.63, "C5": 0.29, "C6": 0.01, "C10": 0.0, "N14": -1.61, "C15": 0.29, "N19": -1.36, "C20": 0.29, "C24": 0.31, "N28": -1.08, "C29": 0.33, "C33": 0.29, "N37": -1.15, "C38": 0.3}, "work_function_eV": {"clean": 4.95, "with_it": 3.75}, "d_band_centre_of_the_bonded_atoms_when_clean_eV": 0.59, "largest_move_of_a_slab_atom_Å": 0.27, "wavenumbers_cm-1": "147i 56 64 88 94 109 113 126 131 140 167 175 186 188 200 217 222 237 247 259 264 274 286 290 295 307 316 331 334 348 360 366 369 394 436 450 461 471 497 522 534 552 618 662 722 834 872 895 903 903 922 978 984 995 1024 1027 1042 1053 1068 1079 1083 1084 1098 1104 1130 1133 1133 1169 1173 1185 1210 1221 1338 1363 1372 1375 1382 1386 1394 1398 1401 1404 1405 1412 1416 1418 1420 1424 1428 1431 1434 1437 1441 1447 1454 1456 1464 2860 2864 2874 2878 2901 2905 2906 2908 2916 2929 2935 2939 2955 2960 2965 2975 2985 3001 3013 3018 3026 3040 3043 3061 3061 3067", "structure_Å": "Ta1 0.00 0.00 1.17; C2 0.89 4.57 1.77; H3 1.39 5.33 2.39; H4 -0.13 4.48 2.16; C5 1.67 3.24 1.88; C6 1.21 2.53 3.16; H7 1.17 3.26 3.99; H8 0.20 2.12 3.04; H9 1.90 1.74 3.46; C10 3.16 3.59 2.06; H11 3.26 4.13 3.01; H12 3.82 2.71 2.10; H13 3.53 4.24 1.26; N14 1.42 2.31 0.67; C15 -2.11 2.50 2.60; H16 -3.13 2.90 2.59; H17 -1.46 3.25 2.14; H18 -1.80 2.33 3.64; N19 -2.05 1.23 1.83; C20 -3.12 0.37 2.41; H21 -3.15 -0.61 1.91; H22 -4.10 0.86 2.28; H23 -2.95 0.22 3.49; C24 -0.40 -0.72 3.87; H25 0.21 0.19 3.81; H26 -1.30 -0.48 4.46; H27 0.18 -1.47 4.45; N28 -0.73 -1.24 2.54; C29 -1.44 -2.50 2.66; H30 -2.28 -2.41 3.37; H31 -1.83 -2.83 1.69; H32 -0.77 -3.30 3.05; C33 1.97 -2.15 2.06; H34 1.23 -2.81 1.60; H35 1.77 -2.07 3.14; H36 2.97 -2.62 1.94; N37 1.98 -0.80 1.43; C38 3.01 -0.10 2.22; H39 3.19 0.92 1.87; H40 3.98 -0.63 2.15; H41 2.73 -0.08 3.29; Ta(s) -0.87 0.27 -1.59; Ta(s) 2.18 -0.91 -1.06; Si(s) -0.02 2.68 -0.55; Si(s) -0.29 -2.03 -0.38; Si(s) -2.47 1.62 0.05; Si(s) 0.69 5.29 0.01; Si(s) 2.89 1.65 -0.40"}}, "notes": ["Whatever has over nine atoms other than H is in a wider cell than the rest. Each energy is taken against its own cell's clean slab."], "run_times": ["a search for a fragment's poses with the learned potential PET-MAD (157 atoms): 1,729 s on 16 vCPUs (AMD EPYC).", "a search for a step's saddles with the learned potential PET-MAD, 2 runs (157 atoms): 2,189 to 2,802 s each on 16 vCPUs (AMD EPYC, Intel Xeon).", "rev-vdW-DF2 search for a saddle and its ends in our DFT code, with the learned potential PET-MAD choosing the steps, 2 runs (157 atoms): 1,160 to 3,029 s each on 16 vCPUs (AMD EPYC).", "rev-vdW-DF2 relaxation of a slab in our DFT code (116 atoms): 125 s on 16 vCPUs (AMD EPYC).", "rev-vdW-DF2 single point on a slab in our DFT code, with a search for lower electronic states, 3 runs (116 to 157 atoms): 71 to 527 s each on 16 vCPUs (AMD EPYC).", "r²SCAN+rVV10 single point on a slab in our DFT code, with a search for lower electronic states, 2 runs (116 to 157 atoms): 269 to 283 s each on 16 vCPUs (AMD EPYC).", "optB88-vdW single point on a slab in our DFT code, with a search for lower electronic states, 2 runs (116 to 157 atoms): 76 to 88 s each on 16 vCPUs (AMD EPYC, Intel Xeon).", "RPBE single point on a slab in our DFT code, with a search for lower electronic states, 2 runs (116 to 157 atoms): 64 to 85 s each on 16 vCPUs (AMD EPYC).", "searches for saddles and their ends with a learned potential, and not DFT (157 atoms): 41 s on one shared H100.", "rev-vdW-DF2 force constants of an adsorbate by finite differences in our DFT code, 7 runs (157 atoms): 1,319 to 6,780 s each on 16 vCPUs (AMD EPYC, Intel Xeon)."]}